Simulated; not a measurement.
{"formula": "Mg3VO4", "space_group": "Cmmm", "property": "dielectric response", "method": {"name": "PBEsol+U (U = 2.4 eV on V) perturbation theory, at 0 K, in its magnetic order", "program": "dft", "known_error": "In our tests of PBEsol on magnetic insulators, nearly all with a U, the electronic permittivity was typically 17% above the measured one (17 crystals, whose mean errors ran from 5 to 40%), and the static one typically 15% off, mostly too high, and at worst by about 43% (19, many measured at room temperature)."}, "notes": ["The indices and the reflectance, at normal incidence, hold well below the gap and above the vibrations, and the polarisability is by Clausius and Mossotti's relation. A single permittivity is a mean over directions, and the single index and the reflectance follow from the mean electronic permittivity. The principal indices are listed lowest first, and the birefringence is their spread.", "Tensors have x along a and y in the plane of a and b, and a Born tensor is that of the atom at its site's listed position, with a row for each direction of the field. An element's sites are numbered in the structure's order.", "The listed frequencies are harmonic, at Γ and transverse, with each degenerate set given once. Stability away from Γ wasn't calculated.", "The remaining notes are on the crystal's structure and ground state.", "In our tests on oxides, the gap in r²SCAN with a U missed measured ones by 0.5 eV on average, and was about as often too wide as too narrow.", "r²SCAN+U can choose the wrong magnetic order, or give one to a crystal that really has none."], "caution": "The crystal's structure or ground state is in some doubt; see the notes after the results.", "structure": {"cell": {"a": 6.017, "b": 8.494, "c": 2.976}, "sites": [["Mg", "2a", 0, 0, 0], ["Mg", "4f", 0.25, 0.25, 0.5], ["V", "2b", 0.5, 0, 0], ["O", "4h", 0.2414, 0, 0.5], ["O", "4i", 0, 0.2467, 0]], "relaxed_in": "r²SCAN+U (U = 1 eV on V)", "starting_structure": "a calculated one from the Open Quantum Materials Database"}, "values": {"static_permittivity": 10.0, "electronic_permittivity": 3.84, "ionic_permittivity": 6.18, "refractive_index": 1.96, "principal_refractive_indices": [1.927, 1.938, 2.017], "birefringence": 0.09, "reflectance_below_the_gap": 0.105, "electronic_polarisability_Å3_per_formula_unit": 8.84, "static_permittivity_tensor": [[9.86, 0, 0], [0, 10.2, 0], [0, 0, 10.0]], "electronic_permittivity_tensor": [[3.71, 0, 0], [0, 3.76, 0], [0, 0, 4.07]], "born_charges_e": [{"site": "Mg1", "mean": 2.21, "tensor": [[2.42, 0, 0], [0, 2.19, 0], [0, 0, 2.02]]}, {"site": "Mg2", "mean": 2.04, "tensor": [[2.02, -0.29, 0], [-0.33, 2.09, 0], [0, 0, 2.02]]}, {"site": "V", "mean": 1.59, "tensor": [[1.46, 0, 0], [0, 1.52, 0], [0, 0, 1.78]]}, {"site": "O1", "mean": -1.97, "tensor": [[-2.13, 0, 0], [0, -1.65, 0], [0, 0, -2.12]]}, {"site": "O2", "mean": -1.98, "tensor": [[-1.84, 0, 0], [0, -2.3, 0], [0, 0, -1.8]]}], "infrared_active_frequencies_cm-1": [249, 254, 264, 265, 285, 373, 398, 398, 405, 455, 467, 469, 482, 526], "permittivity_that_each_adds": [0.11, 0.1, 0.0, 0.16, 0.02, 0.2, 1.34, 1.36, 1.54, 0.52, 0.48, 0.21, 0.1, 0.03], "other_optical_frequencies_cm-1": [262, 324, 331, 418, 420, 515, 578], "highest_polar_longitudinal_frequency_cm-1": 679}, "ground_state": {"method": "r²SCAN+U", "program": "dft", "energy_above_hull_meV_per_atom": 6, "magnetic_order": "antiferromagnetic"}, "notes_on_the_results": {"notes": ["Perturbation theory here doesn't take r²SCAN+U with spin, so the crystal was relaxed again in PBEsol+U, with a U of 2.4 eV on V. These results are for that crystal, and the structure that is given is the one from which it began. The new cell is the same size, and its gap on the k-mesh is 1.99 eV.", "Of the 6.18 that the ions add to the mean permittivity, 1.54 comes from the vibration at 405 cm⁻¹ (kinetic energy 68% O, 17% V and 15% Mg), 1.36 from that at 398 cm⁻¹ (69% O and 29% Mg) and 1.34 from that at 398 cm⁻¹ (68% O and 28% Mg). The lowest vibration that adds 0.1 or more is at 249 cm⁻¹ (47% V, 38% Mg and 14% O), and adds 0.11. The polar vibrations' mean frequency, weighted by what each adds and taken over inverse squares, is 393 cm⁻¹.", "The lowest optical vibration's kinetic energy is 47% V, 38% Mg and 14% O, and the highest one's 100% O.", "The structure's symmetry forbids piezoelectricity.", "The remaining notes are on the crystal's structure and ground state.", "The lowest calculated mixture of competing phases rests on the fitted energy of V, with which that metal's compounds are usually off by 0.1 eV for each of its atoms, and seldom by over 0.3. Alloys and other metal-rich compounds of V are left out in r²SCAN+U, and one of them might lower the mixture."]}, "run_times": {"this_property": ["PBEsol+U single point, 2 runs (16 atoms, spin-polarised): 8 s (60 k-points) and 53 s (288 k-points) on 4 vCPUs (Intel Xeon).", "PBEsol+U relaxation (16 atoms, 60 k-points, spin-polarised, 4 steps): 30 s on 4 vCPUs (Intel Xeon).", "PBEsol+U single point with band energies (16 atoms, 288 k-points, bands at 77 k-points, spin-polarised): 13 s on 16 vCPUs (AMD EPYC).", "PBEsol+U single point with band energies (16 atoms, 288 k-points, bands at 9 k-points, spin-polarised): 38 s on 4 vCPUs (Intel Xeon).", "PBEsol+U DFPT Γ-point phonons, permittivity and Born charges with their ground state (16 atoms, 5×5×5 k-mesh, 6×6×6 k-mesh for the field's response in a reduced basis, spin-polarised): 4.2 min on 16 vCPUs (AMD EPYC).", "Together these used 80 vCPU-minutes."]}}